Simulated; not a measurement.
{"material": "amorphous Ti₀.₈Ga₀.₂O₁.₆₃N₀.₁₈ on 4H-SiC", "family": "amorphous insulators on GaN and silicon carbide", "design": {"channel": "4H-SiC", "host": "Ti", "guest": "Ga", "share": 0.2, "nitrogen": 0.1}, "what": "one periodic stack of amorphous Ti₀.₈Ga₀.₂O₁.₆₃N₀.₁₈ and 4H-SiC(0001), with two interfaces", "formula": "Ga7Ti28C120H24N7O68Si120", "method": "Quenched from the melt with the learned potential PET-MAD, and partly relaxed in r²SCAN with the channel's inner planes held. The barriers use this stack's line-up, HSE06 edges for the channel, and dielectric-dependent PBE0 edges for the vibrating glass. The channel is two mirrored halves, whose backs are capped with hydrogen and face each other across a gap.", "check_against_measurements": {"summary": "Barriers for holes were compared with 18 photoemission values from three groups, mostly of simple oxides on GaN. A change of insulator within one group's values was 0.63 eV off, against 1.03 eV for predicting no change, but among the metal oxides alone it was hardly better than predicting no change. Barriers for electrons failed the same check (1.6 eV off, no better than no change), and oxynitrides, the interface's own dipole and the other properties are unchecked.", "properties": {"barrier for holes": {"bar": "missed, with an error in a change of 0.63 eV, where 0.5 was allowed and predicting no change gives 1.03", "least_change_taken_as_resolved": "0.65 eV"}}, "failed": {"barrier for electrons": "an error in a change of 1.63 eV, against a bar of 0.50 and 1.60 for predicting no change"}}, "known_limit": "Against 12 measured cases on GaN and SiC, ten of this method's conduction edges were within about 0.8 eV, as often high as low. MgO's was about 3 eV too low, and that of an oxide of Al and Ti 1.5 eV too high. So a change in the barrier for electrons between insulators was no better than predicting none.", "caveats": ["By our own rule, a cell is partly crystallised if its cations' strongest Bragg peak is over half a perfect crystal's. Glassy ones have 0.15 to 0.4 of it, and some lie between.", "The hybrid's gaps of these glasses can miss those of real films by about 2 eV either way. Silica's is 9.9 eV against a measured 8.9 (Afanas'ev and Stesmans, 2000), and MgO's barriers on GaN are 2.3 eV for holes and 0.1 for electrons, against a measured 1.2 and 2.8 (Supardan and colleagues, 2019)."], "quench_ps": 13.8, "partly_crystallised": false, "strongest_bragg_peak_of_the_cations": 0.428, "barriers_ev": {"electrons": -0.021, "holes": 1.181}, "r2scan_gap_at_one_k_point_ev": 1.569, "largest_force_left_ev_angstrom": 0.159, "structure_from_learned_potential": {"lattice_angstrom": [[9.228, 5.328, 0.0], [-9.228, 5.328, 0.0], [0.0, 0.0, 44.559]], "sites_fractional": [["Si", 0.9979, 0.5007, 0.6158], ["Si", 0.1613, 0.8367, 0.615], ["Si", 0.0007, 0.0057, 0.6148], ["Si", 0.1656, 0.3398, 0.6139], ["Si", 0.3328, 0.6722, 0.6151], ["Si", 0.3307, 0.1739, 0.6153], ["Si", 0.4981, 0.5048, 0.614], ["Si", 0.6639, 0.8359, 0.6149], ["Si", 0.4969, 0.0011, 0.6145], ["Si", 0.6621, 0.3357, 0.6148], ["Si", 0.8316, 0.6744, 0.6153], ["Si", 0.8314, 0.1725, 0.6145], ["C", 0.1645, 0.6698, 0.6018], ["C", 0.3306, 0.0042, 0.6019], ["C", 0.1652, 0.1719, 0.6005], ["C", 0.3323, 0.5054, 0.6006], ["C", 0.4985, 0.8364, 0.6006], ["C", 0.4981, 0.3377, 0.6006], ["C", 0.6649, 0.6701, 0.6005], ["C", 0.8318, 0.0037, 0.6018], ["C", 0.6634, 0.1694, 0.6008], ["C", 0.8315, 0.5044, 0.6024], ["C", 0.9972, 0.8375, 0.6003], ["C", 0.9983, 0.3362, 0.6001], ["Si", 0.1662, 0.667, 0.559], ["Si", 0.3327, 0.0008, 0.5589], ["Si", 0.1664, 0.1674, 0.5584], ["Si", 0.3331, 0.501, 0.5583], ["Si", 0.4997, 0.8336, 0.5584], ["Si", 0.4996, 0.3339, 0.5584], ["Si", 0.6665, 0.6672, 0.5584], ["Si", 0.8331, 0.0006, 0.5588], ["Si", 0.6661, 0.1671, 0.5584], ["Si", 0.8331, 0.5009, 0.5591], ["Si", 0.9994, 0.8339, 0.5583], ["Si", 0.9997, 0.3337, 0.5583], ["C", 0.1667, 0.5, 0.5445], ["C", 0.3333, 0.8333, 0.5445], ["C", 0.1667, 1.0, 0.5445], ["C", 0.3333, 0.3333, 0.5445], ["C", 0.5, 0.6667, 0.5445], ["C", 0.5, 0.1667, 0.5445], ["C", 0.6667, 0.5, 0.5445], ["C", 0.8333, 0.8333, 0.5445], ["C", 0.6667, 1.0, 0.5445], ["C", 0.8333, 0.3333, 0.5445], ["C", 0.0, 0.6667, 0.5445], ["C", 0.0, 0.1667, 0.5445], ["Si", 0.1667, 0.5, 0.502], ["Si", 0.3333, 0.8333, 0.502], ["Si", 0.1667, 1.0, 0.502], ["Si", 0.3333, 0.3333, 0.502], ["Si", 0.5, 0.6667, 0.502], ["Si", 0.5, 0.1667, 0.502], ["Si", 0.6667, 0.5, 0.502], ["Si", 0.8333, 0.8333, 0.502], ["Si", 0.6667, 1.0, 0.502], ["Si", 0.8333, 0.3333, 0.502], ["Si", 0.0, 0.6667, 0.502], ["Si", 0.0, 0.1667, 0.502], ["C", 0.1667, 0.6667, 0.4878], ["C", 0.3333, 0.0, 0.4878], ["C", 0.1667, 0.1667, 0.4878], ["C", 0.3333, 0.5, 0.4878], ["C", 0.5, 0.8333, 0.4878], ["C", 0.5, 0.3333, 0.4878], ["C", 0.6667, 0.6667, 0.4878], ["C", 0.8333, 0.0, 0.4878], ["C", 0.6667, 0.1667, 0.4878], ["C", 0.8333, 0.5, 0.4878], ["C", 0.0, 0.8333, 0.4878], ["C", 0.0, 0.3333, 0.4878], ["Si", 0.1667, 0.6667, 0.4455], ["Si", 0.3333, 0.0, 0.4455], ["Si", 0.1667, 0.1667, 0.4455], ["Si", 0.3333, 0.5, 0.4455], ["Si", 0.5, 0.8333, 0.4455], ["Si", 0.5, 0.3333, 0.4455], ["Si", 0.6667, 0.6667, 0.4455], ["Si", 0.8333, 0.0, 0.4455], ["Si", 0.6667, 0.1667, 0.4455], ["Si", 0.8333, 0.5, 0.4455], ["Si", 0.0, 0.8333, 0.4455], ["Si", 0.0, 0.3333, 0.4455], ["C", 1.0, 0.5, 0.4315], ["C", 0.1667, 0.8333, 0.4315], ["C", 0.0, 0.0, 0.4315], ["C", 0.1667, 0.3333, 0.4315], ["C", 0.3333, 0.6667, 0.4315], ["C", 0.3333, 0.1667, 0.4315], ["C", 0.5, 0.5, 0.4315], ["C", 0.6667, 0.8333, 0.4315], ["C", 0.5, 1.0, 0.4315], ["C", 0.6667, 0.3333, 0.4315], ["C", 0.8333, 0.6667, 0.4315], ["C", 0.8333, 0.1667, 0.4315], ["Si", 1.0, 0.5, 0.389], ["Si", 0.1667, 0.8333, 0.389], ["Si", 0.0, 0.0, 0.389], ["Si", 0.1667, 0.3333, 0.389], ["Si", 0.3333, 0.6667, 0.389], ["Si", 0.3333, 0.1667, 0.389], ["Si", 0.5, 0.5, 0.389], ["Si", 0.6667, 0.8333, 0.389], ["Si", 0.5, 1.0, 0.389], ["Si", 0.6667, 0.3333, 0.389], ["Si", 0.8333, 0.6667, 0.389], ["Si", 0.8333, 0.1667, 0.389], ["C", 0.1667, 0.6667, 0.3748], ["C", 0.3333, 0.0, 0.3748], ["C", 0.1667, 0.1667, 0.3748], ["C", 0.3333, 0.5, 0.3748], ["C", 0.5, 0.8333, 0.3748], ["C", 0.5, 0.3333, 0.3748], ["C", 0.6667, 0.6667, 0.3748], ["C", 0.8333, 0.0, 0.3748], ["C", 0.6667, 0.1667, 0.3748], ["C", 0.8333, 0.5, 0.3748], ["C", 0.0, 0.8333, 0.3748], ["C", 0.0, 0.3333, 0.3748], ["H", 0.1667, 0.6667, 0.3508], ["H", 0.3333, 0.0, 0.3508], ["H", 0.1667, 0.1667, 0.3508], ["H", 0.3333, 0.5, 0.3508], ["H", 0.5, 0.8333, 0.3508], ["H", 0.5, 0.3333, 0.3508], ["H", 0.6667, 0.6667, 0.3508], ["H", 0.8333, 0.0, 0.3508], ["H", 0.6667, 0.1667, 0.3508], ["H", 0.8333, 0.5, 0.3508], ["H", 0.0, 0.8333, 0.3508], ["H", 0.0, 0.3333, 0.3508], ["Si", 0.0017, 0.5026, 0.9993], ["Si", 0.1661, 0.8333, 0.0004], ["Si", 0.0002, 0.0024, 0.9992], ["Si", 0.1632, 0.3328, 0.9988], ["Si", 0.3327, 0.6698, 0.0013], ["Si", 0.3314, 0.1692, 0.0001], ["Si", 0.5009, 0.5039, 0.9997], ["Si", 0.6641, 0.8337, 0.999], ["Si", 0.4999, 0.0009, 0.9997], ["Si", 0.6663, 0.3381, 0.0004], ["Si", 0.8345, 0.6688, 0.9997], ["Si", 0.83, 0.1659, 0.9996], ["C", 0.1662, 0.6677, 0.0149], ["C", 0.3332, 0.0018, 0.0135], ["C", 0.1659, 0.1687, 0.0141], ["C", 0.332, 0.5007, 0.0133], ["C", 0.4998, 0.8352, 0.0146], ["C", 0.4986, 0.3359, 0.014], ["C", 0.6679, 0.6691, 0.0138], ["C", 0.8313, 0.9999, 0.0136], ["C", 0.6652, 0.1689, 0.0133], ["C", 0.835, 0.5027, 0.014], ["C", 0.9999, 0.835, 0.0135], ["C", 0.997, 0.3335, 0.0136], ["Si", 0.1664, 0.6666, 0.0568], ["Si", 0.3333, 0.0002, 0.0563], ["Si", 0.1664, 0.1672, 0.0563], ["Si", 0.333, 0.4998, 0.0561], ["Si", 0.5002, 0.8338, 0.0566], ["Si", 0.4996, 0.3339, 0.0564], ["Si", 0.6671, 0.6673, 0.0563], ["Si", 0.833, 0.9999, 0.0561], ["Si", 0.6666, 0.167, 0.0562], ["Si", 0.834, 0.5006, 0.0564], ["Si", 0.9998, 0.8336, 0.0562], ["Si", 0.9994, 0.3332, 0.0561], ["C", 0.1667, 0.5, 0.0705], ["C", 0.3333, 0.8333, 0.0705], ["C", 0.1667, 1.0, 0.0705], ["C", 0.3333, 0.3333, 0.0705], ["C", 0.5, 0.6667, 0.0705], ["C", 0.5, 0.1667, 0.0705], ["C", 0.6667, 0.5, 0.0705], ["C", 0.8333, 0.8333, 0.0705], ["C", 0.6667, 1.0, 0.0705], ["C", 0.8333, 0.3333, 0.0705], ["C", 0.0, 0.6667, 0.0705], ["C", 0.0, 0.1667, 0.0705], ["Si", 0.1667, 0.5, 0.113], ["Si", 0.3333, 0.8333, 0.113], ["Si", 0.1667, 1.0, 0.113], ["Si", 0.3333, 0.3333, 0.113], ["Si", 0.5, 0.6667, 0.113], ["Si", 0.5, 0.1667, 0.113], ["Si", 0.6667, 0.5, 0.113], ["Si", 0.8333, 0.8333, 0.113], ["Si", 0.6667, 1.0, 0.113], ["Si", 0.8333, 0.3333, 0.113], ["Si", 0.0, 0.6667, 0.113], ["Si", 0.0, 0.1667, 0.113], ["C", 0.1667, 0.6667, 0.1272], ["C", 0.3333, 0.0, 0.1272], ["C", 0.1667, 0.1667, 0.1272], ["C", 0.3333, 0.5, 0.1272], ["C", 0.5, 0.8333, 0.1272], ["C", 0.5, 0.3333, 0.1272], ["C", 0.6667, 0.6667, 0.1272], ["C", 0.8333, 0.0, 0.1272], ["C", 0.6667, 0.1667, 0.1272], ["C", 0.8333, 0.5, 0.1272], ["C", 0.0, 0.8333, 0.1272], ["C", 0.0, 0.3333, 0.1272], ["Si", 0.1667, 0.6667, 0.1695], ["Si", 0.3333, 0.0, 0.1695], ["Si", 0.1667, 0.1667, 0.1695], ["Si", 0.3333, 0.5, 0.1695], ["Si", 0.5, 0.8333, 0.1695], ["Si", 0.5, 0.3333, 0.1695], ["Si", 0.6667, 0.6667, 0.1695], ["Si", 0.8333, 0.0, 0.1695], ["Si", 0.6667, 0.1667, 0.1695], ["Si", 0.8333, 0.5, 0.1695], ["Si", 0.0, 0.8333, 0.1695], ["Si", 0.0, 0.3333, 0.1695], ["C", 1.0, 0.5, 0.1835], ["C", 0.1667, 0.8333, 0.1835], ["C", 0.0, 0.0, 0.1835], ["C", 0.1667, 0.3333, 0.1835], ["C", 0.3333, 0.6667, 0.1835], ["C", 0.3333, 0.1667, 0.1835], ["C", 0.5, 0.5, 0.1835], ["C", 0.6667, 0.8333, 0.1835], ["C", 0.5, 1.0, 0.1835], ["C", 0.6667, 0.3333, 0.1835], ["C", 0.8333, 0.6667, 0.1835], ["C", 0.8333, 0.1667, 0.1835], ["Si", 1.0, 0.5, 0.226], ["Si", 0.1667, 0.8333, 0.226], ["Si", 0.0, 0.0, 0.226], ["Si", 0.1667, 0.3333, 0.226], ["Si", 0.3333, 0.6667, 0.226], ["Si", 0.3333, 0.1667, 0.226], ["Si", 0.5, 0.5, 0.226], ["Si", 0.6667, 0.8333, 0.226], ["Si", 0.5, 1.0, 0.226], ["Si", 0.6667, 0.3333, 0.226], ["Si", 0.8333, 0.6667, 0.226], ["Si", 0.8333, 0.1667, 0.226], ["C", 0.1667, 0.6667, 0.2402], ["C", 0.3333, 0.0, 0.2402], ["C", 0.1667, 0.1667, 0.2402], ["C", 0.3333, 0.5, 0.2402], ["C", 0.5, 0.8333, 0.2402], ["C", 0.5, 0.3333, 0.2402], ["C", 0.6667, 0.6667, 0.2402], ["C", 0.8333, 0.0, 0.2402], ["C", 0.6667, 0.1667, 0.2402], ["C", 0.8333, 0.5, 0.2402], ["C", 0.0, 0.8333, 0.2402], ["C", 0.0, 0.3333, 0.2402], ["H", 0.1667, 0.6667, 0.2642], ["H", 0.3333, 0.0, 0.2642], ["H", 0.1667, 0.1667, 0.2642], ["H", 0.3333, 0.5, 0.2642], ["H", 0.5, 0.8333, 0.2642], ["H", 0.5, 0.3333, 0.2642], ["H", 0.6667, 0.6667, 0.2642], ["H", 0.8333, 0.0, 0.2642], ["H", 0.6667, 0.1667, 0.2642], ["H", 0.8333, 0.5, 0.2642], ["H", 0.0, 0.8333, 0.2642], ["H", 0.0, 0.3333, 0.2642], ["Ti", 0.6666, 0.0263, 0.9315], ["Ti", 0.0586, 0.4292, 0.7777], ["O", 0.0222, 0.2035, 0.6962], ["O", 0.0161, 0.3524, 0.9109], ["N", 0.5708, 0.1042, 0.7518], ["O", 0.8184, 0.7937, 0.7059], ["O", 0.196, 0.4918, 0.8073], ["O", 0.4984, 0.5089, 0.6513], ["O", 0.8375, 0.6616, 0.9621], ["O", 0.8092, 0.617, 0.8112], ["N", 0.662, 0.1648, 0.9083], ["Ti", 0.1627, 0.1867, 0.8603], ["O", 0.6412, 0.459, 0.86], ["Ti", 0.7265, 0.5956, 0.7374], ["N", 0.8384, 0.517, 0.9153], ["N", 0.0837, 0.9716, 0.8546], ["Ti", 0.3527, 0.4839, 0.8214], ["O", 0.9806, 0.1304, 0.8654], ["O", 0.7029, 0.4405, 0.7543], ["O", 0.3319, 0.8503, 0.7118], ["N", 0.1443, 0.3303, 0.9605], ["O", 0.1783, 0.1537, 0.9048], ["Ti", 0.2328, 0.235, 0.7728], ["O", 0.6291, 0.5192, 0.6993], ["O", 0.4995, 0.19, 0.6977], ["O", 0.1672, 0.5122, 0.6994], ["O", 0.6311, 0.0141, 0.6993], ["Ga", 0.4737, 0.8483, 0.6824], ["O", 0.4872, 0.6789, 0.6962], ["O", 0.017, 0.5179, 0.9626], ["Ga", 0.4933, 0.3438, 0.6775], ["O", 0.8462, 0.02, 0.9155], ["O", 0.7928, 0.9945, 0.7447], ["O", 0.6361, 0.2933, 0.8113], ["O", 0.5162, 0.5216, 0.9628], ["O", 0.1682, 0.3518, 0.6511], ["O", 0.332, 0.159, 0.7495], ["O", 0.7861, 0.7978, 0.8668], ["O", 0.8209, 0.1524, 0.9624], ["Ti", 0.015, 0.8363, 0.6798], ["Ga", 0.8462, 0.345, 0.9035], ["O", 0.8307, 0.6992, 0.6523], ["N", 0.5402, 0.6425, 0.8321], ["Ti", 0.6754, 0.6966, 0.6791], ["O", 0.3432, 0.6771, 0.6521], ["Ga", 0.6801, 0.2772, 0.773], ["O", 0.6593, 0.6864, 0.7621], ["O", 0.6571, 0.8248, 0.6516], ["O", 0.6415, 0.3211, 0.6517], ["O", 0.6152, 0.6232, 0.9106], ["Ti", 0.0454, 0.9631, 0.8127], ["Ti", 0.8775, 0.8976, 0.7576], ["O", 0.827, 0.1888, 0.6511], ["Ti", 0.9758, 0.3365, 0.6793], ["Ti", 0.9971, 0.6866, 0.9326], ["O", 0.3042, 0.3819, 0.8558], ["Ti", 0.4091, 0.0678, 0.7297], ["O", 0.3333, 0.5438, 0.9173], ["O", 0.4983, 0.8425, 0.9183], ["O", 0.9931, 0.48, 0.6519], ["O", 0.3961, 0.1318, 0.8708], ["Ti", 0.9852, 0.6627, 0.7855], ["O", 0.0048, 0.0099, 0.9631], ["O", 0.227, 0.8029, 0.8581], ["Ga", 0.6857, 0.6922, 0.8039], ["O", 0.5178, 0.3278, 0.9136], ["Ti", 0.7437, 0.126, 0.7342], ["O", 0.1357, 0.3219, 0.7592], ["Ti", 0.5775, 0.2581, 0.8806], ["O", 0.0149, 0.8326, 0.9065], ["O", 0.1402, 0.8358, 0.6512], ["O", 0.166, 0.1654, 0.8138], ["O", 0.3312, 0.1743, 0.9633], ["O", 0.0584, 0.0263, 0.7665], ["Ti", 0.6796, 0.4937, 0.9371], ["O", 0.1355, 0.0065, 0.7002], ["O", 0.1063, 0.8375, 0.8006], ["O", 0.1671, 0.8226, 0.9637], ["O", 0.7849, 0.3342, 0.8631], ["O", 0.3323, 0.6749, 0.964], ["Ti", 0.4994, 0.6632, 0.9356], ["O", 0.6666, 0.3583, 0.9641], ["Ti", 0.1525, 0.165, 0.6802], ["Ti", 0.9293, 0.9437, 0.8867], ["O", 0.0173, 0.0128, 0.6515], ["O", 0.8564, 0.2774, 0.7643], ["O", 0.5022, 0.9965, 0.6515], ["O", 0.1681, 0.6854, 0.9182], ["O", 0.3863, 0.394, 0.79], ["Ti", 0.326, 0.5143, 0.6806], ["O", 0.3279, 0.1968, 0.6517], ["O", 0.0204, 0.6949, 0.7019], ["O", 0.5008, 0.993, 0.9627], ["O", 0.8184, 0.2883, 0.7025], ["N", 0.0975, 0.6051, 0.7576], ["Ti", 0.1544, 0.4809, 0.9364], ["O", 0.3198, 0.983, 0.9178], ["O", 0.847, 0.8834, 0.8004], ["O", 0.9416, 0.4833, 0.8063], ["Ga", 0.9931, 0.155, 0.9424], ["Ti", 0.2088, 0.9195, 0.8779], ["Ti", 0.3349, 0.165, 0.9234], ["O", 0.9138, 0.7283, 0.7539], ["Ti", 0.7767, 0.4387, 0.8306], ["O", 0.3252, 0.3504, 0.6953], ["Ti", 0.6226, 0.6177, 0.8676], ["Ti", 0.3299, 0.8326, 0.9369], ["O", 0.6448, 0.8253, 0.9626], ["Ti", 0.1591, 0.6693, 0.7189], ["Ga", 0.6486, 0.169, 0.6748]]}, "structure_after_r2scan": {"lattice_angstrom": [[9.228, 5.328, 0.0], [-9.228, 5.328, 0.0], [0.0, 0.0, 44.559]], "sites_fractional": [["Si", 0.9996, 0.4976, 0.616], ["Si", 0.1636, 0.8335, 0.6152], ["Si", 0.002, 0.0023, 0.6148], ["Si", 0.1671, 0.3363, 0.6141], ["Si", 0.3352, 0.6688, 0.6152], ["Si", 0.3318, 0.1695, 0.6153], ["Si", 0.5, 0.5004, 0.6141], ["Si", 0.6662, 0.8323, 0.6145], ["Si", 0.4999, 0.9988, 0.6141], ["Si", 0.6631, 0.3315, 0.6149], ["Si", 0.8338, 0.6705, 0.6148], ["Si", 0.8331, 0.1695, 0.6145], ["C", 0.1663, 0.6668, 0.602], ["C", 0.3325, 0.0011, 0.6019], ["C", 0.1665, 0.1688, 0.6006], ["C", 0.3341, 0.502, 0.6008], ["C", 0.5004, 0.8334, 0.6004], ["C", 0.4991, 0.3339, 0.6007], ["C", 0.6666, 0.6668, 0.6006], ["C", 0.8332, 0.0008, 0.6018], ["C", 0.6657, 0.1671, 0.6005], ["C", 0.8327, 0.5008, 0.6025], ["C", 0.9992, 0.8348, 0.6004], ["C", 0.0001, 0.3337, 0.6003], ["Si", 0.1665, 0.6664, 0.559], ["Si", 0.333, 0.0002, 0.5589], ["Si", 0.1666, 0.167, 0.5584], ["Si", 0.3334, 0.5004, 0.5584], ["Si", 0.4999, 0.8331, 0.5583], ["Si", 0.4997, 0.3332, 0.5584], ["Si", 0.6667, 0.6666, 0.5583], ["Si", 0.8333, 0.0001, 0.5588], ["Si", 0.6665, 0.1668, 0.5584], ["Si", 0.8333, 0.5002, 0.5591], ["Si", 0.9997, 0.8335, 0.5584], ["Si", 0.0001, 0.3333, 0.5583], ["C", 0.1667, 0.5, 0.5445], ["C", 0.3333, 0.8333, 0.5445], ["C", 0.1667, 1.0, 0.5445], ["C", 0.3333, 0.3333, 0.5445], ["C", 0.5, 0.6667, 0.5445], ["C", 0.5, 0.1667, 0.5445], ["C", 0.6667, 0.5, 0.5445], ["C", 0.8333, 0.8333, 0.5445], ["C", 0.6667, 1.0, 0.5445], ["C", 0.8333, 0.3333, 0.5445], ["C", 0.0, 0.6667, 0.5445], ["C", 0.0, 0.1667, 0.5445], ["Si", 0.1667, 0.5, 0.502], ["Si", 0.3333, 0.8333, 0.502], ["Si", 0.1667, 1.0, 0.502], ["Si", 0.3333, 0.3333, 0.502], ["Si", 0.5, 0.6667, 0.502], ["Si", 0.5, 0.1667, 0.502], ["Si", 0.6667, 0.5, 0.502], ["Si", 0.8333, 0.8333, 0.502], ["Si", 0.6667, 1.0, 0.502], ["Si", 0.8333, 0.3333, 0.502], ["Si", 0.0, 0.6667, 0.502], ["Si", 0.0, 0.1667, 0.502], ["C", 0.1667, 0.6667, 0.4878], ["C", 0.3333, 0.0, 0.4878], ["C", 0.1667, 0.1667, 0.4878], ["C", 0.3333, 0.5, 0.4878], ["C", 0.5, 0.8333, 0.4878], ["C", 0.5, 0.3333, 0.4878], ["C", 0.6667, 0.6667, 0.4878], ["C", 0.8333, 0.0, 0.4878], ["C", 0.6667, 0.1667, 0.4878], ["C", 0.8333, 0.5, 0.4878], ["C", 0.0, 0.8333, 0.4878], ["C", 0.0, 0.3333, 0.4878], ["Si", 0.1667, 0.6667, 0.4455], ["Si", 0.3333, 0.0, 0.4455], ["Si", 0.1667, 0.1667, 0.4455], ["Si", 0.3333, 0.5, 0.4455], ["Si", 0.5, 0.8333, 0.4455], ["Si", 0.5, 0.3333, 0.4455], ["Si", 0.6667, 0.6667, 0.4455], ["Si", 0.8333, 0.0, 0.4455], ["Si", 0.6667, 0.1667, 0.4455], ["Si", 0.8333, 0.5, 0.4455], ["Si", 0.0, 0.8333, 0.4455], ["Si", 0.0, 0.3333, 0.4455], ["C", 1.0, 0.5, 0.4315], ["C", 0.1667, 0.8333, 0.4315], ["C", 0.0, 0.0, 0.4315], ["C", 0.1667, 0.3333, 0.4315], ["C", 0.3333, 0.6667, 0.4315], ["C", 0.3333, 0.1667, 0.4315], ["C", 0.5, 0.5, 0.4315], ["C", 0.6667, 0.8333, 0.4315], ["C", 0.5, 1.0, 0.4315], ["C", 0.6667, 0.3333, 0.4315], ["C", 0.8333, 0.6667, 0.4315], ["C", 0.8333, 0.1667, 0.4315], ["Si", 1.0, 0.5, 0.389], ["Si", 0.1667, 0.8333, 0.389], ["Si", 0.0, 0.0, 0.389], ["Si", 0.1667, 0.3333, 0.389], ["Si", 0.3333, 0.6667, 0.389], ["Si", 0.3333, 0.1667, 0.389], ["Si", 0.5, 0.5, 0.389], ["Si", 0.6667, 0.8333, 0.389], ["Si", 0.5, 1.0, 0.389], ["Si", 0.6667, 0.3333, 0.389], ["Si", 0.8333, 0.6667, 0.389], ["Si", 0.8333, 0.1667, 0.389], ["C", 0.1667, 0.6667, 0.3748], ["C", 0.3333, 0.0, 0.3748], ["C", 0.1667, 0.1667, 0.3748], ["C", 0.3333, 0.5, 0.3748], ["C", 0.5, 0.8333, 0.3748], ["C", 0.5, 0.3333, 0.3748], ["C", 0.6667, 0.6667, 0.3748], ["C", 0.8333, 0.0, 0.3748], ["C", 0.6667, 0.1667, 0.3748], ["C", 0.8333, 0.5, 0.3748], ["C", 0.0, 0.8333, 0.3748], ["C", 0.0, 0.3333, 0.3748], ["H", 0.1667, 0.6667, 0.3508], ["H", 0.3333, 0.0, 0.3508], ["H", 0.1667, 0.1667, 0.3508], ["H", 0.3333, 0.5, 0.3508], ["H", 0.5, 0.8333, 0.3508], ["H", 0.5, 0.3333, 0.3508], ["H", 0.6667, 0.6667, 0.3508], ["H", 0.8333, 0.0, 0.3508], ["H", 0.6667, 0.1667, 0.3508], ["H", 0.8333, 0.5, 0.3508], ["H", 0.0, 0.8333, 0.3508], ["H", 0.0, 0.3333, 0.3508], ["Si", 0.0024, 0.4994, 0.9999], ["Si", 0.167, 0.8303, 0.0006], ["Si", 0.0012, 0.0007, 0.9991], ["Si", 0.1652, 0.3304, 0.9998], ["Si", 0.3337, 0.6659, 0.0019], ["Si", 0.3323, 0.1661, 0.0006], ["Si", 0.5018, 0.5006, 0.0002], ["Si", 0.6651, 0.8306, 0.9993], ["Si", 0.5, 0.9968, 0.0001], ["Si", 0.6664, 0.3341, 0.0008], ["Si", 0.8349, 0.6652, 0.9997], ["Si", 0.8306, 0.1624, 0.9999], ["C", 0.1671, 0.665, 0.0151], ["C", 0.3338, 0.999, 0.0136], ["C", 0.1669, 0.1658, 0.0145], ["C", 0.3337, 0.4984, 0.0138], ["C", 0.5006, 0.8322, 0.0148], ["C", 0.4993, 0.3331, 0.0142], ["C", 0.669, 0.6663, 0.0138], ["C", 0.8322, 0.9973, 0.0137], ["C", 0.6656, 0.1656, 0.0133], ["C", 0.8353, 0.4997, 0.014], ["C", 0.0005, 0.8326, 0.0131], ["C", 0.9975, 0.3305, 0.0138], ["Si", 0.1666, 0.6662, 0.0568], ["Si", 0.3333, 0.9996, 0.0563], ["Si", 0.1665, 0.1666, 0.0564], ["Si", 0.3333, 0.4993, 0.0564], ["Si", 0.5003, 0.8333, 0.0567], ["Si", 0.4996, 0.3335, 0.0565], ["Si", 0.6674, 0.6669, 0.0562], ["Si", 0.833, 0.9993, 0.0561], ["Si", 0.6665, 0.1664, 0.0562], ["Si", 0.834, 0.5001, 0.0564], ["Si", 0.9998, 0.8332, 0.056], ["Si", 0.9992, 0.3326, 0.0562], ["C", 0.1667, 0.5, 0.0705], ["C", 0.3333, 0.8333, 0.0705], ["C", 0.1667, 1.0, 0.0705], ["C", 0.3333, 0.3333, 0.0705], ["C", 0.5, 0.6667, 0.0705], ["C", 0.5, 0.1667, 0.0705], ["C", 0.6667, 0.5, 0.0705], ["C", 0.8333, 0.8333, 0.0705], ["C", 0.6667, 1.0, 0.0705], ["C", 0.8333, 0.3333, 0.0705], ["C", 0.0, 0.6667, 0.0705], ["C", 0.0, 0.1667, 0.0705], ["Si", 0.1667, 0.5, 0.113], ["Si", 0.3333, 0.8333, 0.113], ["Si", 0.1667, 1.0, 0.113], ["Si", 0.3333, 0.3333, 0.113], ["Si", 0.5, 0.6667, 0.113], ["Si", 0.5, 0.1667, 0.113], ["Si", 0.6667, 0.5, 0.113], ["Si", 0.8333, 0.8333, 0.113], ["Si", 0.6667, 1.0, 0.113], ["Si", 0.8333, 0.3333, 0.113], ["Si", 0.0, 0.6667, 0.113], ["Si", 0.0, 0.1667, 0.113], ["C", 0.1667, 0.6667, 0.1272], ["C", 0.3333, 0.0, 0.1272], ["C", 0.1667, 0.1667, 0.1272], ["C", 0.3333, 0.5, 0.1272], ["C", 0.5, 0.8333, 0.1272], ["C", 0.5, 0.3333, 0.1272], ["C", 0.6667, 0.6667, 0.1272], ["C", 0.8333, 0.0, 0.1272], ["C", 0.6667, 0.1667, 0.1272], ["C", 0.8333, 0.5, 0.1272], ["C", 0.0, 0.8333, 0.1272], ["C", 0.0, 0.3333, 0.1272], ["Si", 0.1667, 0.6667, 0.1695], ["Si", 0.3333, 0.0, 0.1695], ["Si", 0.1667, 0.1667, 0.1695], ["Si", 0.3333, 0.5, 0.1695], ["Si", 0.5, 0.8333, 0.1695], ["Si", 0.5, 0.3333, 0.1695], ["Si", 0.6667, 0.6667, 0.1695], ["Si", 0.8333, 0.0, 0.1695], ["Si", 0.6667, 0.1667, 0.1695], ["Si", 0.8333, 0.5, 0.1695], ["Si", 0.0, 0.8333, 0.1695], ["Si", 0.0, 0.3333, 0.1695], ["C", 1.0, 0.5, 0.1835], ["C", 0.1667, 0.8333, 0.1835], ["C", 0.0, 0.0, 0.1835], ["C", 0.1667, 0.3333, 0.1835], ["C", 0.3333, 0.6667, 0.1835], ["C", 0.3333, 0.1667, 0.1835], ["C", 0.5, 0.5, 0.1835], ["C", 0.6667, 0.8333, 0.1835], ["C", 0.5, 1.0, 0.1835], ["C", 0.6667, 0.3333, 0.1835], ["C", 0.8333, 0.6667, 0.1835], ["C", 0.8333, 0.1667, 0.1835], ["Si", 1.0, 0.5, 0.226], ["Si", 0.1667, 0.8333, 0.226], ["Si", 0.0, 0.0, 0.226], ["Si", 0.1667, 0.3333, 0.226], ["Si", 0.3333, 0.6667, 0.226], ["Si", 0.3333, 0.1667, 0.226], ["Si", 0.5, 0.5, 0.226], ["Si", 0.6667, 0.8333, 0.226], ["Si", 0.5, 1.0, 0.226], ["Si", 0.6667, 0.3333, 0.226], ["Si", 0.8333, 0.6667, 0.226], ["Si", 0.8333, 0.1667, 0.226], ["C", 0.1667, 0.6667, 0.2402], ["C", 0.3333, 0.0, 0.2402], ["C", 0.1667, 0.1667, 0.2402], ["C", 0.3333, 0.5, 0.2402], ["C", 0.5, 0.8333, 0.2402], ["C", 0.5, 0.3333, 0.2402], ["C", 0.6667, 0.6667, 0.2402], ["C", 0.8333, 0.0, 0.2402], ["C", 0.6667, 0.1667, 0.2402], ["C", 0.8333, 0.5, 0.2402], ["C", 0.0, 0.8333, 0.2402], ["C", 0.0, 0.3333, 0.2402], ["H", 0.1667, 0.6667, 0.2642], ["H", 0.3333, 0.0, 0.2642], ["H", 0.1667, 0.1667, 0.2642], ["H", 0.3333, 0.5, 0.2642], ["H", 0.5, 0.8333, 0.2642], ["H", 0.5, 0.3333, 0.2642], ["H", 0.6667, 0.6667, 0.2642], ["H", 0.8333, 0.0, 0.2642], ["H", 0.6667, 0.1667, 0.2642], ["H", 0.8333, 0.5, 0.2642], ["H", 0.0, 0.8333, 0.2642], ["H", 0.0, 0.3333, 0.2642], ["Ti", 0.671, 0.0106, 0.932], ["Ti", 0.0722, 0.4099, 0.7774], ["O", 0.0223, 0.1966, 0.6966], ["O", 0.0129, 0.33, 0.9138], ["N", 0.5903, 0.0879, 0.7514], ["O", 0.8207, 0.773, 0.706], ["O", 0.2104, 0.475, 0.807], ["O", 0.5023, 0.4997, 0.6515], ["O", 0.8376, 0.6533, 0.9619], ["O", 0.82, 0.5942, 0.8117], ["N", 0.6646, 0.1516, 0.909], ["Ti", 0.1679, 0.1687, 0.8595], ["O", 0.6524, 0.4386, 0.8602], ["Ti", 0.7375, 0.5737, 0.7377], ["N", 0.8414, 0.5059, 0.9159], ["N", 0.0916, 0.9537, 0.8552], ["Ti", 0.3646, 0.4637, 0.8218], ["O", 0.9868, 0.1142, 0.8655], ["O", 0.7231, 0.4227, 0.755], ["O", 0.3255, 0.8456, 0.719], ["N", 0.1507, 0.3289, 0.9616], ["O", 0.1849, 0.139, 0.9039], ["Ti", 0.2446, 0.2144, 0.7734], ["O", 0.6333, 0.4994, 0.6995], ["O", 0.5048, 0.1752, 0.6981], ["O", 0.1756, 0.5056, 0.6992], ["O", 0.6399, 0.001, 0.6982], ["Ga", 0.5166, 0.8399, 0.6748], ["O", 0.4983, 0.6665, 0.6957], ["O", 0.019, 0.512, 0.9631], ["Ga", 0.4919, 0.3244, 0.6776], ["O", 0.8481, 0.0063, 0.9157], ["O", 0.7978, 0.9705, 0.7447], ["O", 0.6539, 0.2669, 0.8119], ["O", 0.5168, 0.515, 0.9631], ["O", 0.1711, 0.3461, 0.6513], ["O", 0.3435, 0.1377, 0.7513], ["O", 0.7997, 0.7792, 0.868], ["O", 0.821, 0.1455, 0.9625], ["Ti", 0.0176, 0.824, 0.6801], ["Ga", 0.849, 0.333, 0.9051], ["O", 0.8335, 0.6911, 0.652], ["N", 0.5536, 0.622, 0.8328], ["Ti", 0.6785, 0.6724, 0.6795], ["O", 0.3535, 0.6736, 0.6521], ["Ga", 0.6992, 0.2573, 0.7734], ["O", 0.667, 0.6591, 0.7625], ["O", 0.6584, 0.8175, 0.6516], ["O", 0.6419, 0.3127, 0.6518], ["O", 0.6146, 0.6075, 0.9105], ["Ti", 0.0547, 0.9394, 0.8134], ["Ti", 0.8882, 0.8781, 0.7576], ["O", 0.8302, 0.1841, 0.6512], ["Ti", 0.9803, 0.3334, 0.6793], ["Ti", 0.0019, 0.6757, 0.9335], ["O", 0.316, 0.3624, 0.856], ["Ti", 0.4231, 0.05, 0.7308], ["O", 0.3342, 0.5338, 0.9176], ["O", 0.5008, 0.8318, 0.9187], ["O", 0.9964, 0.4769, 0.6522], ["O", 0.4051, 0.1128, 0.8699], ["Ti", 0.9932, 0.64, 0.7855], ["O", 0.007, 0.0112, 0.9631], ["O", 0.2453, 0.7915, 0.8597], ["Ga", 0.6967, 0.669, 0.8041], ["O", 0.5209, 0.3131, 0.9131], ["Ti", 0.7591, 0.1081, 0.7328], ["O", 0.1528, 0.3049, 0.7589], ["Ti", 0.5836, 0.2402, 0.8808], ["O", 0.0239, 0.8241, 0.9076], ["O", 0.145, 0.8309, 0.6515], ["O", 0.1735, 0.1434, 0.8141], ["O", 0.3327, 0.169, 0.9637], ["O", 0.0668, 0.0073, 0.7668], ["Ti", 0.6817, 0.4843, 0.9375], ["O", 0.1294, 0.9958, 0.7006], ["O", 0.1146, 0.8133, 0.8014], ["O", 0.17, 0.8168, 0.9639], ["O", 0.8012, 0.3206, 0.8642], ["O", 0.3343, 0.6663, 0.9644], ["Ti", 0.5009, 0.6526, 0.9357], ["O", 0.6649, 0.3487, 0.9643], ["Ti", 0.1499, 0.1536, 0.6803], ["Ti", 0.9385, 0.9314, 0.8878], ["O", 0.0174, 0.007, 0.6516], ["O", 0.8735, 0.2576, 0.7636], ["O", 0.5114, 0.9923, 0.6508], ["O", 0.1709, 0.6732, 0.9193], ["O", 0.399, 0.3716, 0.7912], ["Ti", 0.33, 0.5025, 0.6807], ["O", 0.3277, 0.1865, 0.652], ["O", 0.0246, 0.6842, 0.7019], ["O", 0.4992, 0.9822, 0.9631], ["O", 0.823, 0.2803, 0.7026], ["N", 0.104, 0.5833, 0.7575], ["Ti", 0.1575, 0.4744, 0.9373], ["O", 0.3247, 0.9748, 0.9183], ["O", 0.8573, 0.8604, 0.8007], ["O", 0.955, 0.4622, 0.8061], ["Ga", 0.9945, 0.1566, 0.9422], ["Ti", 0.222, 0.9093, 0.8781], ["Ti", 0.3395, 0.1556, 0.9241], ["O", 0.9238, 0.7102, 0.7541], ["Ti", 0.7912, 0.4163, 0.831], ["O", 0.328, 0.3387, 0.6956], ["Ti", 0.6373, 0.5993, 0.8681], ["Ti", 0.335, 0.8257, 0.938], ["O", 0.6472, 0.8204, 0.9626], ["Ti", 0.1672, 0.6635, 0.7197], ["Ga", 0.6536, 0.1611, 0.675]]}, "definitions": "The barrier for holes is the channel's valence edge less the insulator's, and that for electrons is the insulator's conduction edge less the channel's. By our own rule, the glass's valence edge passes over one filled level for every 20 anions, which in oxides usually puts it 0.2 to 0.7 eV under the highest, and with nitrogen can put it further. Its conduction edge passes over up to as many empty levels that are spread over fewer than ten atoms.", "run_times": ["r²SCAN and HSE06 on the channel's crystal (8 atoms): 8 s on 16 vCPUs (Intel Xeon).", "melt, quench and vibrations of the glass with PET-MAD, 6 runs (112 atoms): 2,235 to 2,760 s each on 4 vCPUs (AMD EPYC).", "r²SCAN relaxation of the glass in the DFT code, 6 runs (112 atoms): 263 to 817 s each on 16 vCPUs (Intel Xeon).", "levels of the glass in the DFT code, once with HSE06 and twice with dielectric-dependent PBE0, 6 runs (112 atoms): 540 to 1,491 s each on 16 vCPUs (Intel Xeon).", "melt and quench of the insulator on the channel with PET-MAD, 10 runs (278 atoms): 1,010 to 2,592 s each on 16 vCPUs (AMD EPYC).", "r²SCAN relaxation of the stack in the DFT code, 10 runs (374 atoms): 169 to 728 s each on 16 vCPUs (Intel Xeon)."]}